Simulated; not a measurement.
{"formula": "Sr2Pt3ZnSi4", "space_group": "P-4m2", "property": "orbital make-up of the electronic states", "method": {"name": "r²SCAN, with Löwdin's projections of the states", "program": "our DFT code", "known_error": "In our tests on 61 crystals, our DFT code and VASP agreed within 0.05 eV on a centre and 1 point on a share nine times in ten, but another choice of orbitals often changes a share by 10 to 60% of itself, and typically moves a centre by 0.1 eV, or by 0.3 for an early metal's d and 0.7 for a metal's p."}, "notes": ["Our DFT code projects the states on free atoms' orbitals, made orthogonal by Löwdin's method, and our own script averages over energy, so counts and shares are approximate.", "A shell's centre is the mean energy of the middle 80% of its filled states, over all its element's atoms, and its marks are the means around their 10% and 90% points. Its count includes its share of the bonds, so a formally empty shell has one too.", "In our tests against measurement (in arXiv:1505.05245 and arXiv:2007.11150), r²SCAN put the d states of Zn and Cd 1.6 to 3.2 eV too high.", "Energies are from the Fermi level, and states are counted down to −12 eV, or −17 for Zn 3d and Si 3p. A shell may have gaps between its marks, so its centre is a mean and needn't be a level. Weight in a distant band can pull a mark far out, and the centre too.", "Densities of states are of both spins, and are converged to about 5%, except beside narrow peaks and in dips. Those at the Fermi level are averaged over about 0.1 eV, so beside a steep edge they take in its tail.", "The rest of the states lies in shells that aren't named, such as most elements' outer s, or in no orbital, as between the atoms. Most metals' empty p shells aren't projected on, so their neighbours' counts and shares take in part of that weight.", "The empty d shell of Sr is projected on for the shares, and not for the counts.", "The d shell of Sr is wide enough to take in part of the neighbours' states, so its weight at the Fermi level can be too high.", "These states are calculated without spin–orbit coupling, which would split Pt 5d."], "structure": {"cell": {"a": 4.281, "c": 10.04}, "sites": [["Sr", "2g", 0, 0.5, 0.251], ["Pt", "1a", 0, 0, 0], ["Pt", "2g", 0, 0.5, 0.6188], ["Zn", "1b", 0.5, 0.5, 0], ["Si", "1c", 0.5, 0.5, 0.5], ["Si", "1d", 0, 0, 0.5], ["Si", "2g", 0, 0.5, 0.8655]], "relaxed_in": "r²SCAN", "starting_structure": "a calculated one from the Alexandria database"}, "values": {"filled_shells": {"Pt 5d": {"electrons_per_atom": 9.1, "centre_eV": -4.11, "lower_mark_eV": -6.1, "upper_mark_eV": -2.0}, "Zn 3d": {"electrons_per_atom": 9.9, "centre_eV": -7.6, "lower_mark_eV": -8.0, "upper_mark_eV": -7.2}, "Si 3p": {"electrons_per_atom": 3.2, "centre_eV": -3.44, "lower_mark_eV": -6.8, "upper_mark_eV": -0.5}}, "states_at_the_fermi_level_per_eV_per_atom": 0.36, "mean_states_per_eV_per_atom_in_ranges_from_the_fermi_level": {"−1.5 to 0 eV": 0.48, "−0.3 to 0 eV": 0.4, "0 to 0.3 eV": 0.35, "0 to 1.5 eV": 0.3}, "shares_at_the_fermi_level_percent": {"Si 3p": 45, "Sr 4d": 21, "Pt 5d": 20, "the rest": 14}, "states_at_the_fermi_level_per_eV_per_atom_of_its_element": {"Sr 4d": 0.37, "Pt 5d": 0.24, "Zn 3d": 0.017, "Si 3p": 0.41}}, "ground_state": {"method": "r²SCAN", "program": "our DFT code", "energy_above_hull_meV_per_atom": 9, "magnetic_order": "none"}, "notes_on_the_results": {"notes": ["Within 1.5 eV of the Fermi level the density of states, per eV and atom and averaged over about 0.1 eV, is highest (0.60) at −0.60 eV. It stays above half of that from −2.33 to +0.58 eV, which reaches beyond those 1.5 eV. Within 1.5 eV of the Fermi level it is lowest (0.21) at the upper end of that range."]}, "run_times": {"this_property": ["Our DFT code, r²SCAN single point with density of states, 2 runs (10 atoms, 256 k-points, 1,575-point k-mesh for the density of states): 22 to 24 s each on 16 vCPUs (AMD EPYC).", "Of these, the runs added for the analysis of the shells (methods run: r²SCAN) used 6.4 vCPU-minutes.", "Of these, the runs added for the analysis of the Fermi level (methods run: r²SCAN) used 5.9 vCPU-minutes.", "A calculation may also rest on runs that weren't added for it."]}}